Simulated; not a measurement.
{"formula": "Sc2Ni4Pd2B", "space_group": "P4/mmm", "property": "relaxed structure and formation energy", "method": {"name": "r²SCAN", "program": "dft", "known_error": "On alloys and other crystals with few anions or none in our tests, it missed measured formation enthalpies by 0.05 eV per atom and volumes by 1.5% on average. Its competing phases and elements may have used any of our builds. Put on one zero, their energies agreed within 0.13 meV per atom in nine of ten, but about one magnetic run in fifty ended in another state."}, "notes": ["A learned potential took the relaxation's first steps, and DFT finished it. No distortion of lower symmetry was looked for, except any that an order of spins or orbitals brings, so the crystal may be unstable against one.", "The hull is built from a list of measured and predicted phases of these elements, in the same method. Most of those were relaxed by a learned potential and then loosely by DFT, which in a few left the potential's cell as it was.", "In our tests the cohesive energies of 22 transition metals missed by 0.4 eV per atom on average, and a compound carries its elements' errors in proportion.", "The states at the Fermi level are averaged over about 0.1 eV.", "A label such as Ni1 counts that element's sites, in the structure's order.", "Our list of phases has no other structure of this formula, so none was compared."], "structure": {"cell": {"a": 3.927, "c": 7.504}, "sites": [["Sc", "2g", 0, 0, 0.2546], ["Ni", "2e", 0, 0.5, 0.5], ["Ni", "2h", 0.5, 0.5, 0.2459], ["Pd", "2f", 0, 0.5, 0], ["B", "1d", 0.5, 0.5, 0.5]], "relaxed_in": "r²SCAN", "before_relaxation": {"source": "a calculated one, made by putting other elements into a structure from the Materials Project or the Crystallography Open Database and relaxing it with the learned potential PET-OMat", "space_group": "P4/mmm", "cell": {"a": 3.959, "c": 7.547}, "sites": [["Sc", "2g", 0, 0, 0.2541], ["Ni", "2e", 0, 0.5, 0.5], ["Ni", "2h", 0.5, 0.5, 0.2449], ["Pd", "2f", 0, 0.5, 0], ["B", "1d", 0.5, 0.5, 0.5]]}}, "values": {"formation_energy_eV_per_atom": -0.589, "energy_above_hull_meV_per_atom": 29, "cohesive_energy_eV_per_atom": 5.15, "band_gap_eV": 0.0, "states_at_fermi_level_per_eV_per_atom": 0.54, "unenhanced_sommerfeld_coefficient_mJ_per_K2_per_mol_of_atoms": 1.27, "density_g_per_cm3": 7.87, "volume_Å3_per_atom": 12.86, "magnetic_order": "none", "dimensions_of_bonding": 3, "is_polar": false, "nearest_neighbours_Å": {"Ni–B": 1.91, "Ni–Pd": 2.69, "Sc–Ni": 2.69}, "neighbours": {"Sc": "8 Ni (4 at 2.69 and 4 at 2.78 Å) and 4 Pd at 2.74 Å [cuboctahedron]", "Ni1": "2 B at 1.96 Å (180° apart), 4 Sc at 2.69 Å and 8 Ni (4 at 2.74 and 4 at 2.78 Å)", "Ni2": "1 B at 1.91 Å, 4 Pd at 2.69 Å, 4 Ni at 2.74 Å and 4 Sc at 2.78 Å", "Pd": "4 Ni at 2.69 Å, 4 Sc at 2.74 Å and 4 Pd at 2.78 Å [cuboctahedron]", "B": "6 Ni (2 at 1.91 and 4 at 1.96 Å) [BNi₆ octahedron]"}, "shortest_distances_of_other_pairs_Å": {"Sc–Sc": 3.68}, "lowest_mixture_of_other_formulas": [{"formula": "Sc2Pd5", "space_group": "Pnma", "share_of_atoms": 0.311, "formation_energy_eV_per_atom": -0.899, "structure_is_by_analogy": true}, {"formula": "Sc3Ni7B2", "space_group": "P6_3/mmc", "share_of_atoms": 0.239, "formation_energy_eV_per_atom": -0.551, "structure_is_by_analogy": true}, {"formula": "Sc2Ni6B", "space_group": "Fm-3m", "share_of_atoms": 0.228, "formation_energy_eV_per_atom": -0.487, "structure_is_from": "OQMD"}, {"formula": "Sc3Ni20B6", "space_group": "Fm-3m", "share_of_atoms": 0.222, "formation_energy_eV_per_atom": -0.429, "structure_is_from": "the Materials Project"}], "energy_above_that_mixture_meV_per_atom": 29}, "notes_on_the_results": {"notes": ["The formation energy is relative to hcp Sc (ferromagnetic in r²SCAN, unlike the real metal; the moments lower that metal by about 40 meV per Sc atom), ferromagnetic fcc Ni, fcc Pd (ferromagnetic in r²SCAN, unlike the real metal; the moments lower that metal by about 10 meV per Pd atom) and α-rhombohedral B.", "No lower state came from starting with parallel or opposed spins."]}, "run_times": {"relaxation_and_ground_state": ["r²SCAN single point, 11 runs (9 atoms): from 8 s (294 k-points, light settings) to 30 s (294 k-points, spin-polarised, light settings) on 4 vCPUs (AMD EPYC), summing to 2.6 min.", "r²SCAN single point, 2 runs (18 atoms, spin-polarised, light settings): 14 s (196 k-points) and 24 s (150 k-points) on 16 vCPUs (AMD EPYC).", "r²SCAN relaxation (9 atoms, 384 k-points, 5 steps): 18 s on 4 vCPUs (AMD EPYC).", "r²SCAN single point with band energies (9 atoms, 384 k-points, bands at 175 k-points): 17 s on 4 vCPUs (AMD EPYC).", "Together these used 23 vCPU-minutes."]}}